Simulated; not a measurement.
{"fragment": "N2H4", "formula": "H4N2", "covered_by": "Cl*, 8 in the cell, or 7.8 a nm²", "face": "Ir(111)", "about": "Part of a network of reactions for the thermal atomic layer deposition of Ir on itself. The slab was cut from the crystal at rev-vdW-DF2's lattice (a = 3.859 Å), and is 11.1 Å thick, with its lowest 67% of atoms held. In rev-vdW-DF2's tests of this slab with Cl, CO and an adatom, a finer k-mesh than the energies' moved an energy of adsorption by up to 0.02 eV (1.0%), a wider cell (where the site was the same) by 0.05 eV (2.3%), and more held layers by 0.06 eV (2.9%), where the percentages are of those energies' mean size.", "method": "Plane-wave PAW DFT in our DFT code. rev-vdW-DF2 made the structures and vibrations, from starts that learned potentials proposed, and r²SCAN+rVV10, optB88-vdW and RPBE are single points on those structures. optB88-vdW is close kin to rev-vdW-DF2, so their agreement shows little. RPBE has no dispersion, so it binds large fragments too weakly, to the slab and to each other. A star marks what is adsorbed. Energies are electronic, with no zero-point energy unless they say so. PET-MAD ran with D3 dispersion. The slab is Ir96, with its lowest 64 atoms held, in a cell of 1.03 nm² by 27.5 Å, with a dipole correction. Its k-mesh is 2×2 shifted for structures and 3×3 shifted for energies, which are extrapolated from a Gaussian smearing of 0.2 eV. Each energy had a search for lower electronic states. rev-vdW-DF2's also tested for a magnet, and the other methods have spin only where it found one. In a bond or a structure the slab's atoms are marked (s) and the layer's (l), and z is from the slab's highest atom under the layer alone. Atoms count as bonded within 1.22 times the sum of their covalent radii plus 0.1 Å, and hollows of different stacking aren't told apart. Wavenumbers are with the slab held still, so by the reduced mass the stretch of a bond to one of its atoms is too low, by up to about half where that atom is much the lighter. The layer is held still too, so the stretch of a heavy atom's bond to one of its light atoms can be several times too low. The layer's copies are spectators, and whatever the equation names is added to them. Every structure has that same count, which stay whole on the slab but are arranged anew, and its energy is taken against the layer alone, as its own search arranged it, which needn't be the lowest way. What is added can squeeze the spectators into the rest of a small cell, which can cost more than on a wide face at this coverage. Only a metal atom that is added, bare or in a complex, may bond to spectators, and not if one of its ligands is their like. Any other bond to one counts as another species, and so as another step. Whether such a layer would form, or last at a process's temperature, isn't tested here.", "the_layer_alone_in_rev-vdW-DF2": {"copies_by_their_bonds": {"Cl to 1 Ir": 4, "Cl to 3 Ir": 4}}, "known_errors": ["Against 9 binding energies of H, O and small molecules on Ru, Rh and Ir, derived from measurements, the mean absolute error was 0.33 eV (29% of the mean size) in rev-vdW-DF2, 0.49 (43%) in r²SCAN+rVV10, 0.33 (29%) in optB88-vdW and 0.29 (25%) in RPBE. In rev-vdW-DF2, all of them were too strong. RPBE's error is mostly that of NH₃ and two alkanes, which it binds too weakly or not at all. In rev-vdW-DF2, 7 differences between them of over 0.2 eV (0.61 on average) were 25% off, and 100% had the right sign. So rev-vdW-DF2 missed our pass mark (0.2 eV and 25%, with differences under 50% off and 85% right in sign). Trends between faces are barely tested. No measured case had a halogen, a precursor or a large ligand, or was on Mo or a compound.", "That check is of clean faces. Among spectators only two values were checked, water's binding among O on Ru and CO's barrier to burning among O on Rh (with 0.44 of a layer, against the measured 0.5), and the mean absolute error was 0.18 eV (20% of the mean size) in rev-vdW-DF2, 0.33 (37%) in r²SCAN+rVV10, 0.18 (21%) in optB88-vdW and 0.27 (30%) in RPBE. These are too few for a pass.", "A lower arrangement may exist. A fragment that is no step's reactant has seldom had such a start.", "Of 161 random states and tops on covered faces, a search twice as long from another seed found one lower by over 0.1 eV for 29 (18%), by 1.12 eV at most, and only a higher one for 25. It found one for 1 of the 2 that had none.", "In 14 random cases with no spin in the narrower cells, VASP's r²SCAN+rVV10 gave the saddles' heights over their two ends within 0.008 eV of this program's on average (1.0% of their mean size), and 0.04 eV at worst."], "search": "The learned potential PET-MAD relaxed 72 starts, and then 32 changes to the lowest. Another learned potential relaxed the lowest again. DFT relaxed 4 of the proposed structures.", "reaction": "N2H4(g) → N2H4*", "its_energy_eV": {"covered": {"rev-vdW-DF2": -2.22, "r²SCAN+rVV10": -2.51, "optB88-vdW": -2.22, "RPBE": -0.95, "range": "1.56 eV, 79% of their mean size (0.29 eV without RPBE)", "signs": "agree"}, "clean": {"rev-vdW-DF2": -1.73, "r²SCAN+rVV10": -1.99, "optB88-vdW": -1.65, "RPBE": -0.74}}, "rise_from_the_clean_face_eV": {"rev-vdW-DF2": -0.49, "r²SCAN+rVV10": -0.52, "optB88-vdW": -0.57, "RPBE": -0.21, "range": "0.36 eV, 80% of their mean size (0.08 eV without RPBE)", "signs": "agree"}, "in_rev-vdW-DF2": {"bonded": "N to 1 Ir (×2)", "bonded_on_the_clean_face": "N to 1 Ir (×2)", "bonds_to_the_slab_Å": {"N1–Ir(s)": [2.12], "N4–Ir(s)": [2.12]}, "own_bonds_Å": {"N1–H2": 1.03, "N1–H3": 1.03, "N1–N4": 1.47, "N4–H5": 1.04, "N4–H6": 1.04}, "bader_charge_e": 0.4, "bader_charges_e": {"N1": -0.67, "H2": 0.44, "H3": 0.44, "N4": -0.68, "H5": 0.44, "H6": 0.44}, "work_function_eV": {"the_layer_alone": 6.01, "with_it": 5.42}, "wavenumbers_cm-1": "252 268 290 406 542 695 740 847 1136 1193 1200 1327 1426 1464 3172 3191 3250 3271", "to_the_nearest_spectators_Å": ["H5–Cl(l) 2.24", "H6–Cl(l) 2.25", "N4–Cl(l) 3.09"], "structure_Å": "N1 0.00 0.00 2.02; H2 -0.58 -0.70 2.50; H3 0.90 0.15 2.50; N4 -0.74 1.28 2.01; H5 -1.64 1.12 2.49; H6 -0.15 1.98 2.49; Ir(s) 0.30 -0.53 -0.01; Ir(s) -1.04 1.80 -0.02; Cl(l) -2.88 -0.74 2.35; Cl(l) 2.09 2.12 2.35; Cl(l) -2.27 3.94 2.35"}, "run_times": ["a search for a fragment's layers with the learned potential PET-MAD (112 atoms): 2,053 s on 16 vCPUs (AMD EPYC).", "anneals by molecular dynamics, and relaxations with a learned potential, and not DFT (104 atoms): 101 s on one shared H100.", "relaxations with a learned potential, and not DFT, 2 runs (104 to 110 atoms): 1 s each on one shared H100.", "rev-vdW-DF2 relaxation of a slab in our DFT code, 9 runs (104 to 110 atoms): 65 to 204 s each on 16 vCPUs (AMD EPYC, Intel Xeon).", "rev-vdW-DF2 single point on a slab in our DFT code, with a search for lower electronic states, 3 runs (104 to 110 atoms): 75 to 626 s each on 16 vCPUs (AMD EPYC).", "a search for a fragment's poses with the learned potential PET-MAD (102 atoms): 273 s on 16 vCPUs (AMD EPYC).", "a search for a fragment's poses among spectators with the learned potential PET-MAD (110 atoms): 723 s on 16 vCPUs (AMD EPYC).", "r²SCAN+rVV10 single point on a slab in our DFT code, with a search for lower electronic states, 2 runs (104 to 110 atoms): 242 to 566 s each on 16 vCPUs (AMD EPYC, Intel Xeon).", "optB88-vdW single point on a slab in our DFT code, with a search for lower electronic states, 2 runs (104 to 110 atoms): 56 to 124 s each on 16 vCPUs (AMD EPYC, Intel Xeon).", "RPBE single point on a slab in our DFT code, with a search for lower electronic states, 2 runs (104 to 110 atoms): 60 to 101 s each on 16 vCPUs (AMD EPYC, Intel Xeon).", "rev-vdW-DF2 force constants of an adsorbate by finite differences in our DFT code (110 atoms): 913 s on 16 vCPUs (AMD EPYC)."]}